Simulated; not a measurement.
{"formula": "Ba4SiAs4", "space_group": "P4_2/nmc", "property": "band gap under pressure", "method": {"name": "r²SCAN+rVV10, from cells of slightly less and more volume with the shape and atoms relaxed, at 0 K", "program": "dft", "known_error": "In our tests of r²SCAN on nine mostly stiff crystals without moments, the gap's dE/d ln V was on average 1.0 eV from the measured one and its dE/dP 7 meV per GPa, though a soft crystal's error per GPa can be many times that."}, "caution": "Some of these results are doubtful; see the notes after them.", "values": {"gap_slope_with_pressure_meV_per_GPa": -30.6, "gap_slope_with_log_volume_eV": 1.25, "least_direct_gap_slope_with_log_volume_eV": 0.93, "hydrostatic_bulk_modulus_GPa": 40.8}, "structure": {"origin_choice": 2, "cell": {"a": 9.333, "c": 6.796}, "sites": [["Ba", "8g", 0.25, 0.019, 0.5671], ["Si", "2a", 0.75, 0.25, 0.75], ["As", "8g", 0.25, 0.533, 0.0564]], "relaxed_in": "r²SCAN+rVV10", "starting_structure": "a calculated one from the Alexandria database"}, "ground_state": {"method": "r²SCAN+rVV10", "program": "dft", "energy_above_hull_meV_per_atom": 31, "band_gap_eV": 0.51, "magnetic_order": "none"}, "notes_on_the_results": {"notes": ["With 2% less and more volume (steps of 0.02 in ln V), and the shape and atoms relaxed, the pressure changes by +0.86 and −0.78 GPa, which is a bulk modulus of 40.8 GPa. Each 1% of volume changes a by 0.33% and c by 0.34%.", "The r²SCAN+rVV10 gap changes by −25 meV when squeezed and by +25 meV when stretched, so dE/d ln V is 1.25 eV and dE/dP is −30.6 meV per GPa.", "The least direct gap changes by −18 meV when squeezed and by +19 meV when stretched, so its dE/d ln V is 0.93 eV and its dE/dP is −22.8 meV per GPa.", "A slope of under 1 eV in the volume is within the method's error, so even its sign is unsure.", "The remaining notes are on the crystal's structure and ground state.", "The crystal lies 31 meV per atom above another structure of this formula, a measured one (COD 1536002) in space group P-43n.", "At its size, the gap in r²SCAN+rVV10 is typically 20 to 40% too narrow, by our tests, and can be under half the real one."]}, "run_times": {"this_property": ["r²SCAN+rVV10 relaxation in a fixed cell, 5 runs (18 atoms, 72 k-points): from 10 s (3 steps) to 19 s (4 steps) on 16 vCPUs (AMD EPYC), summing to 73 s.", "r²SCAN+rVV10 single point with band energies, 3 runs (18 atoms, 54 k-points): from 12 s (bands at 32 k-points) to 16 s (bands at 44 k-points) on 16 vCPUs, summing to 41 s.", "Together these used 30 vCPU-minutes."]}}